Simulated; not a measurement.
{"material": "amorphous Hf₀.₆Al₀.₄O₁.₈ on GaSb", "family": "amorphous insulators on silicon, germanium and other cubic channels", "design": {"channel": "GaSb", "host": "Hf", "guest": "Al", "share": 0.4, "nitrogen": 0}, "what": "one periodic stack of amorphous Hf₀.₆Al₀.₄O₁.₈ and GaSb(001), with two interfaces", "formula": "Al24Ga48Hf36O120Sb40", "method": "A stack is periodic, with two abrupt interfaces on GaSb(001), and has no native oxide, interlayer, hydrogen or fixed charge. Both of the channel's faces end in Ga. The insulator has just enough extra anions to take the electrons of the faces' cut bonds. The insulator was melted and quenched between the faces by the learned potential PET-MAD, with every mass set to 25 u, under restraints that keep the channel whole, its back bonds free of anions, the anions apart and the film unpolarised. Then r²SCAN relaxed it for up to about eight steps at one k-point, with the channel's inner planes held, and lined up the two sides by the potentials at their atoms. The insulator's edges are medians over 6 cells of the glass alone, which PET-MAD quenched and r²SCAN relaxed. They are from PBE0 with 1/ε∞ of exact exchange, in one snapshot of PET-MAD's zero-point and 300 K vibrations. The channel's edges are HSE06's at r²SCAN's lattice, with the valence edge raised as spin–orbit coupling raises r²SCAN's. The code is our DFT code, but for the channel's lattice and spin–orbit shift and the glass's ε∞, which are VASP's.", "check_against_measurements": {"summary": "This method failed its check, against internal photoemission from one group on 12 channels and photoemission from seven groups on silicon. Between channels, a change in the insulator's conduction edge over the channel's valence edge was 0.68 eV off (root mean square), where 0.5 was allowed and predicting no change gives 0.70. A change of insulator was 0.69 eV off for electrons, against 0.64, and 0.87 for holes, against 0.92. Without silica, both were about twice as far off as predicting no change. Against internal photoemission, the conduction edges of insulators other than silica lay 0.5 eV too low on silicon, on average, and 0.5 eV too high on germanium. Barriers for holes were 0.7 eV too high on average, and Al₂O₃'s and HfO₂'s on silicon 0.9 to 2.3 eV too high. Nine of the alloy channels weren't compared, SiGe among them. The channel's gap, which the barrier for electrons subtracts, is unchecked, as are the density, the permittivity and the bonds.", "properties": {}}, "caveats": ["The potential feels no long-range field, and it sets where the ions near the interface end up, and so the interface's dipole. Melting eight pairs again in r²SCAN moved their mean barriers by up to 0.7 eV, and the standard errors leave that out.", "A stack has a gap if r²SCAN gives it over 0.3 eV at its one k-point. The others are averaged in, and the mean is unsound if they are the majority.", "By our own rule, a cell is partly crystallised if its cations' strongest Bragg peak is over half a perfect crystal's. Glassy ones have 0.15 to 0.4 of it, and some lie between.", "The hybrid's gaps of these glasses can miss those of real films by about 2 eV either way. Silica's is 9.9 eV against a measured 8.9 (Afanas'ev and Stesmans, 2000)."], "this_stack": {"electron_barrier_ev": 1.882, "hole_barrier_ev": 4.186, "r2scan_gap_at_one_k_point_ev": 1.132}, "mean_of_all_stacks": {"electron_barrier_ev": 2.454, "hole_barrier_ev": 3.611, "percent_with_a_gap": 90.0}, "partly_crystallised": false, "strongest_bragg_peak_of_the_cations": 0.201, "mean_atom_of_the_channel_faces": {"bonds_to_insulator_anions": 1.938, "bonds_to_insulator_cations": 0.062, "bonds_along_the_face": 0.0, "share_with_under_four_bonds": 0.062}, "largest_force_left_ev_angstrom": 0.089, "quench_ps": 13.8, "structure_from_learned_potential": {"lattice_angstrom": [[12.272, 0.0, 0.0], [0.0, 12.272, 0.0], [0.0, 0.0, 33.515]], "sites_fractional": [["Ga", 0.9825, 0.9795, 0.4661], ["Ga", 0.275, 0.2859, 0.4536], ["Ga", 0.9779, 0.496, 0.4592], ["Ga", 0.2936, 0.7913, 0.4446], ["Ga", 0.4772, 0.9819, 0.4586], ["Ga", 0.8028, 0.274, 0.4672], ["Ga", 0.4924, 0.4813, 0.4545], ["Ga", 0.7879, 0.7825, 0.4612], ["Sb", 0.119, 0.3833, 0.4124], ["Sb", 0.3737, 0.1272, 0.4129], ["Sb", 0.1165, 0.8761, 0.4138], ["Sb", 0.3804, 0.6209, 0.4099], ["Sb", 0.6341, 0.3593, 0.4162], ["Sb", 0.881, 0.1221, 0.4165], ["Sb", 0.6297, 0.8774, 0.4157], ["Sb", 0.8689, 0.6287, 0.4122], ["Ga", 0.0012, 0.2489, 0.3676], ["Ga", 0.246, 0.002, 0.3676], ["Ga", 0.9997, 0.747, 0.3667], ["Ga", 0.2471, 0.5019, 0.3659], ["Ga", 0.5032, 0.2475, 0.3675], ["Ga", 0.7488, 0.0032, 0.3684], ["Ga", 0.5076, 0.7527, 0.3671], ["Ga", 0.7437, 0.4967, 0.3682], ["Sb", 0.125, 0.125, 0.3204], ["Sb", 0.375, 0.375, 0.3204], ["Sb", 0.125, 0.625, 0.3204], ["Sb", 0.375, 0.875, 0.3204], ["Sb", 0.625, 0.125, 0.3204], ["Sb", 0.875, 0.375, 0.3204], ["Sb", 0.625, 0.625, 0.3204], ["Sb", 0.875, 0.875, 0.3204], ["Ga", 0.0, 0.0, 0.2746], ["Ga", 0.25, 0.25, 0.2746], ["Ga", 0.0, 0.5, 0.2746], ["Ga", 0.25, 0.75, 0.2746], ["Ga", 0.5, 0.0, 0.2746], ["Ga", 0.75, 0.25, 0.2746], ["Ga", 0.5, 0.5, 0.2746], ["Ga", 0.75, 0.75, 0.2746], ["Sb", 0.125, 0.375, 0.2289], ["Sb", 0.375, 0.125, 0.2289], ["Sb", 0.125, 0.875, 0.2289], ["Sb", 0.375, 0.625, 0.2289], ["Sb", 0.625, 0.375, 0.2289], ["Sb", 0.875, 0.125, 0.2289], ["Sb", 0.625, 0.875, 0.2289], ["Sb", 0.875, 0.625, 0.2289], ["Ga", 0.0, 0.25, 0.1831], ["Ga", 0.25, 0.0, 0.1831], ["Ga", 0.0, 0.75, 0.1831], ["Ga", 0.25, 0.5, 0.1831], ["Ga", 0.5, 0.25, 0.1831], ["Ga", 0.75, 0.0, 0.1831], ["Ga", 0.5, 0.75, 0.1831], ["Ga", 0.75, 0.5, 0.1831], ["Sb", 0.125, 0.125, 0.1373], ["Sb", 0.375, 0.375, 0.1373], ["Sb", 0.125, 0.625, 0.1373], ["Sb", 0.375, 0.875, 0.1373], ["Sb", 0.625, 0.125, 0.1373], ["Sb", 0.875, 0.375, 0.1373], ["Sb", 0.625, 0.625, 0.1373], ["Sb", 0.875, 0.875, 0.1373], ["Ga", 0.0036, 0.9959, 0.0925], ["Ga", 0.253, 0.2511, 0.091], ["Ga", 0.9955, 0.4981, 0.0908], ["Ga", 0.2483, 0.755, 0.0908], ["Ga", 0.5058, 0.9899, 0.0898], ["Ga", 0.7466, 0.2563, 0.0913], ["Ga", 0.5003, 0.4988, 0.0885], ["Ga", 0.7472, 0.7517, 0.0901], ["Sb", 0.1201, 0.371, 0.0454], ["Sb", 0.3829, 0.1258, 0.047], ["Sb", 0.1283, 0.8817, 0.0439], ["Sb", 0.3595, 0.6198, 0.0442], ["Sb", 0.6257, 0.3736, 0.0398], ["Sb", 0.8699, 0.1191, 0.0518], ["Sb", 0.6174, 0.8589, 0.0407], ["Sb", 0.8609, 0.6144, 0.0454], ["Ga", 0.0069, 0.2204, 0.0062], ["Ga", 0.2323, 0.0407, 0.0], ["Ga", 0.0104, 0.7266, 0.0086], ["Ga", 0.1965, 0.5287, 0.9993], ["Ga", 0.529, 0.2159, 0.997], ["Ga", 0.7394, 0.0082, 0.0042], ["Ga", 0.4491, 0.749, 0.991], ["Ga", 0.7196, 0.5204, 0.9895], ["Al", 0.3879, 0.267, 0.671], ["Hf", 0.9211, 0.5504, 0.7824], ["O", 0.2478, 0.2559, 0.9116], ["O", 0.4754, 0.023, 0.8059], ["O", 0.7934, 0.791, 0.8185], ["O", 0.382, 0.8679, 0.8788], ["O", 0.2397, 0.4933, 0.9467], ["Hf", 0.5489, 0.4896, 0.586], ["O", 0.9305, 0.3167, 0.6937], ["Hf", 0.2129, 0.8783, 0.8753], ["Al", 0.7365, 0.7394, 0.7745], ["O", 0.092, 0.3626, 0.6404], ["O", 0.4882, 0.2156, 0.7567], ["Hf", 0.5711, 0.0361, 0.5548], ["O", 0.7452, 0.7284, 0.5117], ["O", 0.2868, 0.9762, 0.6273], ["O", 0.2345, 0.5676, 0.8156], ["Hf", 0.1323, 0.1141, 0.9208], ["Al", 0.3048, 0.6016, 0.9187], ["O", 0.1073, 0.124, 0.9813], ["Hf", 0.0393, 0.4418, 0.69], ["O", 0.6345, 0.0105, 0.9], ["Hf", 0.7136, 0.8153, 0.8733], ["Hf", 0.3103, 0.4048, 0.5341], ["O", 0.3777, 0.8778, 0.4731], ["O", 0.3732, 0.3953, 0.4765], ["Hf", 0.5476, 0.1055, 0.85], ["O", 0.7103, 0.4945, 0.5497], ["O", 0.806, 0.4597, 0.9467], ["O", 0.4938, 0.4469, 0.8015], ["O", 0.9548, 0.0256, 0.8262], ["O", 0.0552, 0.4505, 0.791], ["O", 0.5851, 0.8675, 0.842], ["Al", 0.7716, 0.2667, 0.8598], ["Al", 0.742, 0.7943, 0.6407], ["Hf", 0.8557, 0.548, 0.8959], ["Hf", 0.2224, 0.0735, 0.6755], ["Hf", 0.9906, 0.7106, 0.623], ["Al", 0.1147, 0.485, 0.6067], ["O", 0.3932, 0.8804, 0.7575], ["O", 0.8838, 0.1117, 0.6299], ["O", 0.7426, 0.6549, 0.8858], ["O", 0.692, 0.377, 0.8427], ["Hf", 0.1937, 0.2201, 0.7574], ["O", 0.087, 0.1064, 0.6407], ["O", 0.7065, 0.1401, 0.8395], ["Hf", 0.9809, 0.8203, 0.9169], ["Hf", 0.8307, 0.1288, 0.5697], ["Hf", 0.4378, 0.8546, 0.8172], ["O", 0.45, 0.2554, 0.9543], ["O", 0.5296, 0.2362, 0.6742], ["O", 0.6704, 0.1383, 0.5926], ["O", 0.5599, 0.6408, 0.5576], ["Al", 0.8945, 0.67, 0.7001], ["O", 0.6168, 0.789, 0.7562], ["O", 0.4507, 0.1173, 0.5791], ["O", 0.5959, 0.7928, 0.9177], ["O", 0.5412, 0.054, 0.4989], ["O", 0.9055, 0.1651, 0.7453], ["O", 0.0981, 0.2213, 0.8057], ["O", 0.1069, 0.1424, 0.7136], ["O", 0.1321, 0.5621, 0.7176], ["O", 0.7013, 0.7902, 0.5885], ["O", 0.2233, 0.7448, 0.7466], ["Al", 0.7121, 0.0938, 0.9331], ["Al", 0.3664, 0.1757, 0.9265], ["O", 0.5146, 0.6149, 0.8706], ["Al", 0.0097, 0.6042, 0.5439], ["O", 0.9355, 0.9799, 0.6892], ["Al", 0.1478, 0.7017, 0.7044], ["O", 0.103, 0.933, 0.9222], ["O", 0.5137, 0.997, 0.7078], ["O", 0.2412, 0.7198, 0.6656], ["O", 0.2625, 0.8682, 0.8187], ["O", 0.3057, 0.5612, 0.5405], ["O", 0.9832, 0.6504, 0.9011], ["O", 0.7534, 0.224, 0.913], ["Hf", 0.949, 0.8586, 0.8146], ["O", 0.1712, 0.0401, 0.8633], ["O", 0.0047, 0.6814, 0.8034], ["Hf", 0.0956, 0.6197, 0.8513], ["O", 0.0385, 0.5866, 0.4951], ["Al", 0.3252, 0.0902, 0.5957], ["Hf", 0.8392, 0.3921, 0.5494], ["Al", 0.5556, 0.651, 0.9198], ["O", 0.8076, 0.0105, 0.9559], ["O", 0.7317, 0.2327, 0.6877], ["O", 0.217, 0.9343, 0.7019], ["O", 0.8832, 0.2383, 0.8255], ["O", 0.9356, 0.5187, 0.8438], ["O", 0.0198, 0.2135, 0.5595], ["O", 0.4436, 0.0831, 0.8967], ["Hf", 0.9809, 0.9724, 0.6224], ["O", 0.7047, 0.1803, 0.7592], ["O", 0.073, 0.0651, 0.4938], ["O", 0.2195, 0.6901, 0.8892], ["O", 0.7468, 0.5974, 0.7856], ["O", 0.1175, 0.6284, 0.5797], ["O", 0.4316, 0.8857, 0.9693], ["Al", 0.063, 0.1129, 0.8389], ["O", 0.3395, 0.5619, 0.7355], ["O", 0.4746, 0.2412, 0.8382], ["Hf", 0.2156, 0.4828, 0.7628], ["O", 0.4433, 0.7178, 0.7026], ["O", 0.6204, 0.5948, 0.9609], ["Hf", 0.8219, 0.8475, 0.5524], ["O", 0.2128, 0.1287, 0.566], ["O", 0.3022, 0.3383, 0.7811], ["Al", 0.2658, 0.6316, 0.5827], ["O", 0.8757, 0.8497, 0.6205], ["O", 0.3317, 0.7559, 0.5963], ["O", 0.0988, 0.8451, 0.6202], ["O", 0.8094, 0.2956, 0.5965], ["O", 0.8452, 0.756, 0.7382], ["O", 0.8841, 0.8782, 0.4898], ["O", 0.4455, 0.3862, 0.5639], ["O", 0.7297, 0.8753, 0.6872], ["O", 0.2137, 0.2675, 0.5043], ["Hf", 0.8187, 0.1025, 0.7935], ["O", 0.7407, 0.9936, 0.548], ["Hf", 0.1304, 0.2428, 0.6015], ["O", 0.9166, 0.5395, 0.7205], ["O", 0.3712, 0.4068, 0.6752], ["O", 0.8795, 0.4011, 0.4868], ["O", 0.8311, 0.4079, 0.7798], ["O", 0.2948, 0.1969, 0.6342], ["O", 0.6338, 0.1151, 0.9785], ["O", 0.1176, 0.4397, 0.8749], ["Hf", 0.3605, 0.5656, 0.6691], ["Hf", 0.6678, 0.4525, 0.7934], ["Hf", 0.5191, 0.758, 0.5961], ["Hf", 0.559, 0.8399, 0.7051], ["Hf", 0.4077, 0.5587, 0.8337], ["O", 0.4178, 0.6653, 0.9415], ["Hf", 0.6732, 0.257, 0.6332], ["O", 0.252, 0.5379, 0.624], ["O", 0.0254, 0.5548, 0.6434], ["O", 0.149, 0.3574, 0.7264], ["O", 0.6255, 0.4046, 0.6251], ["Al", 0.8475, 0.3222, 0.9342], ["O", 0.508, 0.8965, 0.5702], ["O", 0.8257, 0.955, 0.7676], ["O", 0.9305, 0.7926, 0.9692], ["O", 0.4201, 0.6959, 0.7979], ["O", 0.6491, 0.3726, 0.7411], ["O", 0.4724, 0.5892, 0.6256], ["O", 0.9312, 0.713, 0.5646], ["O", 0.2808, 0.0661, 0.9454], ["Hf", 0.4923, 0.9239, 0.9178], ["O", 0.8647, 0.8752, 0.8822], ["Al", 0.6017, 0.2387, 0.7226], ["O", 0.5881, 0.5617, 0.4821], ["Al", 0.4407, 0.3084, 0.7947], ["Al", 0.6607, 0.6133, 0.5208], ["O", 0.051, 0.8922, 0.7712], ["O", 0.1154, 0.6443, 0.9851], ["O", 0.043, 0.2024, 0.8806], ["O", 0.336, 0.4898, 0.883], ["O", 0.0683, 0.8072, 0.8569], ["Al", 0.2451, 0.8324, 0.6309], ["O", 0.8303, 0.6786, 0.6539], ["O", 0.2607, 0.0682, 0.7705], ["O", 0.8803, 0.3683, 0.8852], ["Hf", 0.9574, 0.1439, 0.6875], ["Hf", 0.4215, 0.0589, 0.7494], ["Al", 0.1252, 0.1621, 0.5238], ["O", 0.0169, 0.7381, 0.6872], ["O", 0.3265, 0.1718, 0.7087], ["Hf", 0.0064, 0.3494, 0.8422], ["Al", 0.8418, 0.9021, 0.719], ["O", 0.9373, 0.9895, 0.5666], ["O", 0.8004, 0.235, 0.5221], ["O", 0.9516, 0.2733, 0.9609], ["Hf", 0.2063, 0.9047, 0.7618], ["O", 0.9691, 0.4785, 0.5671], ["Hf", 0.8113, 0.3006, 0.7357], ["Al", 0.366, 0.7063, 0.7469], ["O", 0.5905, 0.7792, 0.6493], ["O", 0.1835, 0.3817, 0.5738], ["Al", 0.233, 0.4003, 0.9044]]}, "structure_after_r2scan": {"lattice_angstrom": [[12.272, 0.0, 0.0], [0.0, 12.272, 0.0], [0.0, 0.0, 33.515]], "sites_fractional": [["Ga", 0.9868, 0.9815, 0.465], ["Ga", 0.2767, 0.2879, 0.4532], ["Ga", 0.9801, 0.4982, 0.458], ["Ga", 0.2955, 0.7913, 0.4447], ["Ga", 0.4793, 0.9835, 0.4584], ["Ga", 0.8042, 0.2757, 0.4665], ["Ga", 0.4951, 0.4838, 0.453], ["Ga", 0.7897, 0.7844, 0.4602], ["Sb", 0.1206, 0.3839, 0.4124], ["Sb", 0.3745, 0.1286, 0.4134], ["Sb", 0.1184, 0.8747, 0.4138], ["Sb", 0.3812, 0.6225, 0.4095], ["Sb", 0.6358, 0.3585, 0.4164], ["Sb", 0.8821, 0.1234, 0.4168], ["Sb", 0.6314, 0.8794, 0.4158], ["Sb", 0.869, 0.6297, 0.4118], ["Ga", 0.002, 0.2491, 0.3674], ["Ga", 0.2467, 0.003, 0.3676], ["Ga", 0.0004, 0.7472, 0.3662], ["Ga", 0.2477, 0.5029, 0.3655], ["Ga", 0.5035, 0.2475, 0.3671], ["Ga", 0.7499, 0.0046, 0.3681], ["Ga", 0.5093, 0.7541, 0.3669], ["Ga", 0.7436, 0.4968, 0.3679], ["Sb", 0.125, 0.125, 0.3204], ["Sb", 0.375, 0.375, 0.3204], ["Sb", 0.125, 0.625, 0.3204], ["Sb", 0.375, 0.875, 0.3204], ["Sb", 0.625, 0.125, 0.3204], ["Sb", 0.875, 0.375, 0.3204], ["Sb", 0.625, 0.625, 0.3204], ["Sb", 0.875, 0.875, 0.3204], ["Ga", 0.0, 0.0, 0.2746], ["Ga", 0.25, 0.25, 0.2746], ["Ga", 0.0, 0.5, 0.2746], ["Ga", 0.25, 0.75, 0.2746], ["Ga", 0.5, 0.0, 0.2746], ["Ga", 0.75, 0.25, 0.2746], ["Ga", 0.5, 0.5, 0.2746], ["Ga", 0.75, 0.75, 0.2746], ["Sb", 0.125, 0.375, 0.2289], ["Sb", 0.375, 0.125, 0.2289], ["Sb", 0.125, 0.875, 0.2289], ["Sb", 0.375, 0.625, 0.2289], ["Sb", 0.625, 0.375, 0.2289], ["Sb", 0.875, 0.125, 0.2289], ["Sb", 0.625, 0.875, 0.2289], ["Sb", 0.875, 0.625, 0.2289], ["Ga", 0.0, 0.25, 0.1831], ["Ga", 0.25, 0.0, 0.1831], ["Ga", 0.0, 0.75, 0.1831], ["Ga", 0.25, 0.5, 0.1831], ["Ga", 0.5, 0.25, 0.1831], ["Ga", 0.75, 0.0, 0.1831], ["Ga", 0.5, 0.75, 0.1831], ["Ga", 0.75, 0.5, 0.1831], ["Sb", 0.125, 0.125, 0.1373], ["Sb", 0.375, 0.375, 0.1373], ["Sb", 0.125, 0.625, 0.1373], ["Sb", 0.375, 0.875, 0.1373], ["Sb", 0.625, 0.125, 0.1373], ["Sb", 0.875, 0.375, 0.1373], ["Sb", 0.625, 0.625, 0.1373], ["Sb", 0.875, 0.875, 0.1373], ["Ga", 0.0058, 0.9953, 0.0924], ["Ga", 0.2548, 0.2484, 0.0907], ["Ga", 0.9952, 0.4987, 0.0915], ["Ga", 0.25, 0.7534, 0.0911], ["Ga", 0.5054, 0.9898, 0.0898], ["Ga", 0.745, 0.2572, 0.091], ["Ga", 0.5022, 0.4985, 0.0883], ["Ga", 0.7485, 0.7488, 0.0898], ["Sb", 0.1211, 0.3728, 0.046], ["Sb", 0.3824, 0.121, 0.0452], ["Sb", 0.1303, 0.8788, 0.0433], ["Sb", 0.3615, 0.6199, 0.0438], ["Sb", 0.6229, 0.3709, 0.0383], ["Sb", 0.8722, 0.1208, 0.0517], ["Sb", 0.62, 0.8599, 0.0398], ["Sb", 0.8639, 0.6133, 0.0446], ["Ga", 0.0136, 0.221, 0.0073], ["Ga", 0.2363, 0.0308, 0.9976], ["Ga", 0.0164, 0.7225, 0.0084], ["Ga", 0.2014, 0.5259, 0.9999], ["Ga", 0.5256, 0.211, 0.9955], ["Ga", 0.744, 0.0098, 0.0047], ["Ga", 0.4516, 0.7567, 0.9927], ["Ga", 0.734, 0.5062, 0.9894], ["Al", 0.3929, 0.2716, 0.6709], ["Hf", 0.927, 0.56, 0.7833], ["O", 0.2424, 0.2536, 0.9128], ["O", 0.4839, 0.0229, 0.8049], ["O", 0.7955, 0.7956, 0.8172], ["O", 0.3714, 0.8581, 0.8806], ["O", 0.2468, 0.4849, 0.9478], ["Hf", 0.5527, 0.4926, 0.585], ["O", 0.9379, 0.3203, 0.696], ["Hf", 0.2098, 0.9158, 0.878], ["Al", 0.7435, 0.7434, 0.7727], ["O", 0.0959, 0.3663, 0.6401], ["O", 0.4933, 0.2196, 0.7568], ["Hf", 0.5745, 0.0395, 0.5552], ["O", 0.7477, 0.7309, 0.5111], ["O", 0.2915, 0.9807, 0.6268], ["O", 0.244, 0.5664, 0.8154], ["Hf", 0.1104, 0.1337, 0.9249], ["Al", 0.3127, 0.5934, 0.9207], ["O", 0.121, 0.1291, 0.9865], ["Hf", 0.0457, 0.4459, 0.6899], ["O", 0.6166, 0.0343, 0.9042], ["Hf", 0.7129, 0.7957, 0.8713], ["Hf", 0.3147, 0.4074, 0.5329], ["O", 0.3793, 0.8796, 0.4725], ["O", 0.375, 0.3979, 0.4756], ["Hf", 0.5443, 0.1087, 0.8509], ["O", 0.7117, 0.496, 0.5487], ["O", 0.8367, 0.4463, 0.9502], ["O", 0.5, 0.4514, 0.8018], ["O", 0.956, 0.0276, 0.8263], ["O", 0.0636, 0.4638, 0.7903], ["O", 0.5732, 0.8731, 0.8506], ["Al", 0.7744, 0.2629, 0.859], ["Al", 0.749, 0.7958, 0.64], ["Hf", 0.8662, 0.5439, 0.8977], ["Hf", 0.2273, 0.0788, 0.675], ["Hf", 0.9963, 0.7142, 0.6218], ["Al", 0.1206, 0.4888, 0.6068], ["O", 0.3898, 0.881, 0.7595], ["O", 0.8883, 0.1153, 0.6297], ["O", 0.7502, 0.6398, 0.8813], ["O", 0.6952, 0.372, 0.841], ["Hf", 0.1988, 0.2249, 0.7568], ["O", 0.0913, 0.1106, 0.6401], ["O", 0.7077, 0.1364, 0.8394], ["Hf", 0.9758, 0.8306, 0.9167], ["Hf", 0.8329, 0.1315, 0.5693], ["Hf", 0.4286, 0.8604, 0.8205], ["O", 0.4519, 0.2258, 0.9495], ["O", 0.5348, 0.2405, 0.6747], ["O", 0.6747, 0.1401, 0.5935], ["O", 0.564, 0.6443, 0.5568], ["Al", 0.9034, 0.6727, 0.699], ["O", 0.6227, 0.7925, 0.7557], ["O", 0.4556, 0.124, 0.5792], ["O", 0.6056, 0.7839, 0.9198], ["O", 0.5437, 0.053, 0.4995], ["O", 0.9082, 0.1622, 0.7449], ["O", 0.0972, 0.228, 0.8033], ["O", 0.1123, 0.1483, 0.7128], ["O", 0.1468, 0.5652, 0.7141], ["O", 0.7073, 0.7917, 0.5881], ["O", 0.226, 0.7493, 0.7468], ["Al", 0.7121, 0.0995, 0.935], ["Al", 0.3555, 0.1585, 0.9225], ["O", 0.5205, 0.6167, 0.8714], ["Al", 0.0137, 0.6066, 0.5428], ["O", 0.942, 0.9835, 0.6886], ["Al", 0.1558, 0.707, 0.7032], ["O", 0.0779, 0.9616, 0.9218], ["O", 0.5152, 0.9963, 0.708], ["O", 0.2496, 0.7284, 0.6651], ["O", 0.2592, 0.8914, 0.8208], ["O", 0.3113, 0.5635, 0.54], ["O", 0.9865, 0.6542, 0.9], ["O", 0.766, 0.2219, 0.9126], ["Hf", 0.9563, 0.859, 0.8149], ["O", 0.1705, 0.0646, 0.863], ["O", 0.0102, 0.6887, 0.8074], ["Hf", 0.107, 0.6106, 0.854], ["O", 0.0406, 0.5894, 0.4939], ["Al", 0.33, 0.095, 0.5952], ["Hf", 0.8422, 0.395, 0.5481], ["Al", 0.5612, 0.6426, 0.922], ["O", 0.8062, 0.0089, 0.955], ["O", 0.7389, 0.2435, 0.6876], ["O", 0.2223, 0.942, 0.7025], ["O", 0.8827, 0.2389, 0.8227], ["O", 0.9382, 0.5183, 0.8437], ["O", 0.0251, 0.2169, 0.559], ["O", 0.4207, 0.067, 0.8886], ["Hf", 0.9858, 0.9763, 0.6216], ["O", 0.7073, 0.1789, 0.7579], ["O", 0.0769, 0.0666, 0.4935], ["O", 0.2218, 0.6696, 0.8904], ["O", 0.7522, 0.6025, 0.7849], ["O", 0.122, 0.6297, 0.5788], ["O", 0.4336, 0.886, 0.9658], ["Al", 0.0584, 0.1233, 0.8379], ["O", 0.3488, 0.5707, 0.7365], ["O", 0.4744, 0.245, 0.8385], ["Hf", 0.2247, 0.4876, 0.7618], ["O", 0.449, 0.7255, 0.703], ["O", 0.6447, 0.5725, 0.9543], ["Hf", 0.826, 0.8504, 0.5506], ["O", 0.2167, 0.1312, 0.5658], ["O", 0.3084, 0.342, 0.7802], ["Al", 0.2709, 0.6346, 0.582], ["O", 0.882, 0.8526, 0.6204], ["O", 0.3357, 0.7595, 0.5948], ["O", 0.1046, 0.8492, 0.6187], ["O", 0.8126, 0.299, 0.5957], ["O", 0.8538, 0.7578, 0.7375], ["O", 0.8861, 0.8803, 0.4891], ["O", 0.4499, 0.3893, 0.5629], ["O", 0.738, 0.8776, 0.6864], ["O", 0.2177, 0.2699, 0.5044], ["Hf", 0.8184, 0.0998, 0.793], ["O", 0.7433, 0.9957, 0.5478], ["Hf", 0.1351, 0.2471, 0.6007], ["O", 0.929, 0.5461, 0.7212], ["O", 0.3757, 0.4118, 0.6756], ["O", 0.8809, 0.4026, 0.4861], ["O", 0.8405, 0.4146, 0.7802], ["O", 0.2999, 0.202, 0.6337], ["O", 0.6474, 0.1257, 0.9823], ["O", 0.1217, 0.4406, 0.8743], ["Hf", 0.3651, 0.5714, 0.6693], ["Hf", 0.6747, 0.4566, 0.794], ["Hf", 0.5271, 0.7598, 0.5959], ["Hf", 0.5676, 0.8421, 0.7043], ["Hf", 0.4124, 0.5605, 0.8349], ["O", 0.4263, 0.6566, 0.9441], ["Hf", 0.6795, 0.2615, 0.633], ["O", 0.2565, 0.5434, 0.6241], ["O", 0.0301, 0.5589, 0.6428], ["O", 0.154, 0.3623, 0.7266], ["O", 0.628, 0.4074, 0.6242], ["Al", 0.8695, 0.3118, 0.932], ["O", 0.5129, 0.9013, 0.5726], ["O", 0.8286, 0.9543, 0.7666], ["O", 0.9385, 0.7906, 0.9691], ["O", 0.4204, 0.7033, 0.8003], ["O", 0.6564, 0.3748, 0.7428], ["O", 0.4767, 0.5931, 0.6253], ["O", 0.9375, 0.7174, 0.5638], ["O", 0.2634, 0.0533, 0.9405], ["Hf", 0.498, 0.9146, 0.9138], ["O", 0.8484, 0.8703, 0.8853], ["Al", 0.6075, 0.2435, 0.7227], ["O", 0.5894, 0.5647, 0.4812], ["Al", 0.4462, 0.3136, 0.7947], ["Al", 0.663, 0.6153, 0.5196], ["O", 0.0532, 0.8941, 0.7709], ["O", 0.1196, 0.6392, 0.9842], ["O", 0.0353, 0.2159, 0.8775], ["O", 0.3441, 0.4832, 0.8834], ["O", 0.0727, 0.8305, 0.8606], ["Al", 0.2509, 0.8371, 0.629], ["O", 0.837, 0.6804, 0.6533], ["O", 0.2664, 0.0739, 0.7699], ["O", 0.8838, 0.3686, 0.8836], ["Hf", 0.9621, 0.1482, 0.6871], ["Hf", 0.427, 0.062, 0.7499], ["Al", 0.1296, 0.1638, 0.5234], ["O", 0.0247, 0.7424, 0.6863], ["O", 0.3316, 0.1767, 0.708], ["Hf", 0.0061, 0.3538, 0.8394], ["Al", 0.8502, 0.9044, 0.7182], ["O", 0.9407, 0.9927, 0.5661], ["O", 0.8035, 0.2363, 0.5218], ["O", 0.9801, 0.2434, 0.9527], ["Hf", 0.2092, 0.9101, 0.7619], ["O", 0.9705, 0.4822, 0.566], ["Hf", 0.8183, 0.3015, 0.7377], ["Al", 0.3719, 0.7168, 0.748], ["O", 0.5989, 0.7781, 0.6492], ["O", 0.1882, 0.3867, 0.5737], ["Al", 0.2371, 0.3974, 0.9046]]}, "definitions": "The barrier for holes is the channel's valence edge less the insulator's, and that for electrons is the insulator's conduction edge less the channel's. By our own rule, the glass's valence edge passes over one filled level for every 20 anions, which in oxides usually puts it 0.2 to 0.7 eV under the highest, and with nitrogen can put it further. Its conduction edge passes over up to as many empty levels that are spread over fewer than ten atoms.", "run_times": ["r²SCAN and HSE06 on the channel's crystal in our DFT code (8 atoms): 64 s on 16 vCPUs (AMD EPYC).", "melt, quench and vibrations of the glass with PET-MAD, 6 runs (112 atoms): 1,629 to 2,533 s each on 4 vCPUs (AMD EPYC).", "r²SCAN relaxation of the glass in our DFT code, 6 runs (112 atoms): 223 to 724 s each on 16 vCPUs (AMD EPYC, Intel Xeon).", "levels of the glass in our DFT code, once with HSE06 and twice with dielectric-dependent PBE0, 6 runs (112 atoms): 414 to 774 s each on 16 vCPUs (AMD EPYC, Intel Xeon).", "melt and quench of the insulator on the channel with PET-MAD, 10 runs (268 atoms): 626 to 1,908 s each on 16 vCPUs (AMD EPYC, Intel Xeon).", "r²SCAN relaxation of the stack in our DFT code, 10 runs (268 atoms): 408 to 962 s each on 16 vCPUs (AMD EPYC, Intel Xeon)."]}